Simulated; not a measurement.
{"material": "amorphous Al₀.₇Y₀.₃O₀.₉₁N₀.₃₉ on 4H-SiC", "family": "amorphous insulators on GaN and silicon carbide", "design": {"channel": "4H-SiC", "host": "Al", "guest": "Y", "share": 0.3, "nitrogen": 0.3}, "what": "one periodic stack of amorphous Al₀.₇Y₀.₃O₀.₉₁N₀.₃₉ and 4H-SiC(0001), with two interfaces", "formula": "Al35Y15C120H24N22O54Si120", "method": "Quenched from the melt with the learned potential PET-MAD, and partly relaxed in r²SCAN with the channel's inner planes held. The barriers use this stack's line-up, HSE06 edges for the channel, and dielectric-dependent PBE0 edges for the vibrating glass. The channel is two mirrored halves, whose backs are capped with hydrogen and face each other across a gap.", "check_against_measurements": {"summary": "Barriers for holes were compared with 18 photoemission values from three groups, mostly of simple oxides on GaN. A change of insulator within one group's values was 0.63 eV off, against 1.03 eV for predicting no change, but among the metal oxides alone it was hardly better than predicting no change. Barriers for electrons failed the same check (1.6 eV off, no better than no change), and oxynitrides, the interface's own dipole and the other properties are unchecked.", "properties": {"barrier for holes": {"bar": "missed, with an error in a change of 0.63 eV, where 0.5 was allowed and predicting no change gives 1.03", "least_change_taken_as_resolved": "0.65 eV"}}, "failed": {"barrier for electrons": "an error in a change of 1.63 eV, against a bar of 0.50 and 1.60 for predicting no change"}}, "known_limit": "Against 12 measured cases on GaN and SiC, ten of this method's conduction edges were within about 0.8 eV, as often high as low. MgO's was about 3 eV too low, and that of an oxide of Al and Ti 1.5 eV too high. So a change in the barrier for electrons between insulators was no better than predicting none.", "caveats": ["By our own rule, a cell is partly crystallised if its cations' strongest Bragg peak is over half a perfect crystal's. Glassy ones have 0.15 to 0.4 of it, and some lie between.", "The hybrid's gaps of these glasses can miss those of real films by about 2 eV either way. Silica's is 9.9 eV against a measured 8.9 (Afanas'ev and Stesmans, 2000), and MgO's barriers on GaN are 2.3 eV for holes and 0.1 for electrons, against a measured 1.2 and 2.8 (Supardan and colleagues, 2019)."], "against_photoemission": "This very pair wasn't compared. In the check's Al₂O₃ on 4H-SiC, the insulator's conduction edge over the channel's valence edge is 0.82 eV below one group's measured value, and the barrier for holes is 0.71 eV above one group's measured value. Nitrogen moves the valence edge, and this design may miss by another amount.", "quench_ps": 13.8, "partly_crystallised": false, "strongest_bragg_peak_of_the_cations": 0.191, "barriers_ev": {"electrons": 0.754, "holes": 1.117}, "r2scan_gap_at_one_k_point_ev": 2.63, "largest_force_left_ev_angstrom": 0.103, "structure_from_learned_potential": {"lattice_angstrom": [[9.228, 5.328, 0.0], [-9.228, 5.328, 0.0], [0.0, 0.0, 46.296]], "sites_fractional": [["Si", 0.0009, 0.5085, 0.5909], ["Si", 0.1682, 0.84, 0.5913], ["Si", 0.0019, 0.0078, 0.5912], ["Si", 0.1662, 0.3401, 0.5924], ["Si", 0.3335, 0.6718, 0.5892], ["Si", 0.3344, 0.1715, 0.5926], ["Si", 0.5015, 0.5075, 0.5931], ["Si", 0.6676, 0.8391, 0.59], ["Si", 0.5023, 0.0041, 0.5942], ["Si", 0.6653, 0.3374, 0.5912], ["Si", 0.8334, 0.6728, 0.5935], ["Si", 0.8341, 0.1762, 0.5948], ["C", 0.167, 0.6732, 0.5776], ["C", 0.335, 0.0046, 0.5788], ["C", 0.1684, 0.174, 0.5792], ["C", 0.3339, 0.5035, 0.5783], ["C", 0.5009, 0.8381, 0.5781], ["C", 0.4993, 0.3391, 0.5791], ["C", 0.668, 0.6711, 0.5785], ["C", 0.8346, 0.0085, 0.5788], ["C", 0.6673, 0.1705, 0.5791], ["C", 0.8332, 0.5063, 0.5785], ["C", 0.0006, 0.8385, 0.5787], ["C", 0.0003, 0.3395, 0.5788], ["Si", 0.1664, 0.6677, 0.5369], ["Si", 0.3339, 0.0008, 0.5379], ["Si", 0.167, 0.168, 0.5378], ["Si", 0.3334, 0.5, 0.5374], ["Si", 0.5003, 0.8346, 0.5373], ["Si", 0.4997, 0.3342, 0.5379], ["Si", 0.667, 0.6669, 0.5376], ["Si", 0.8335, 0.0021, 0.5377], ["Si", 0.6668, 0.167, 0.5382], ["Si", 0.8332, 0.5011, 0.5376], ["Si", 0.9998, 0.834, 0.5376], ["Si", 0.9995, 0.3339, 0.5378], ["C", 0.1667, 0.5, 0.5241], ["C", 0.3333, 0.8333, 0.5241], ["C", 0.1667, 1.0, 0.5241], ["C", 0.3333, 0.3333, 0.5241], ["C", 0.5, 0.6667, 0.5241], ["C", 0.5, 0.1667, 0.5241], ["C", 0.6667, 0.5, 0.5241], ["C", 0.8333, 0.8333, 0.5241], ["C", 0.6667, 1.0, 0.5241], ["C", 0.8333, 0.3333, 0.5241], ["C", 0.0, 0.6667, 0.5241], ["C", 0.0, 0.1667, 0.5241], ["Si", 0.1667, 0.5, 0.4832], ["Si", 0.3333, 0.8333, 0.4832], ["Si", 0.1667, 1.0, 0.4832], ["Si", 0.3333, 0.3333, 0.4832], ["Si", 0.5, 0.6667, 0.4832], ["Si", 0.5, 0.1667, 0.4832], ["Si", 0.6667, 0.5, 0.4832], ["Si", 0.8333, 0.8333, 0.4832], ["Si", 0.6667, 1.0, 0.4832], ["Si", 0.8333, 0.3333, 0.4832], ["Si", 0.0, 0.6667, 0.4832], ["Si", 0.0, 0.1667, 0.4832], ["C", 0.1667, 0.6667, 0.4695], ["C", 0.3333, 0.0, 0.4695], ["C", 0.1667, 0.1667, 0.4695], ["C", 0.3333, 0.5, 0.4695], ["C", 0.5, 0.8333, 0.4695], ["C", 0.5, 0.3333, 0.4695], ["C", 0.6667, 0.6667, 0.4695], ["C", 0.8333, 0.0, 0.4695], ["C", 0.6667, 0.1667, 0.4695], ["C", 0.8333, 0.5, 0.4695], ["C", 0.0, 0.8333, 0.4695], ["C", 0.0, 0.3333, 0.4695], ["Si", 0.1667, 0.6667, 0.4288], ["Si", 0.3333, 0.0, 0.4288], ["Si", 0.1667, 0.1667, 0.4288], ["Si", 0.3333, 0.5, 0.4288], ["Si", 0.5, 0.8333, 0.4288], ["Si", 0.5, 0.3333, 0.4288], ["Si", 0.6667, 0.6667, 0.4288], ["Si", 0.8333, 0.0, 0.4288], ["Si", 0.6667, 0.1667, 0.4288], ["Si", 0.8333, 0.5, 0.4288], ["Si", 0.0, 0.8333, 0.4288], ["Si", 0.0, 0.3333, 0.4288], ["C", 1.0, 0.5, 0.4153], ["C", 0.1667, 0.8333, 0.4153], ["C", 0.0, 0.0, 0.4153], ["C", 0.1667, 0.3333, 0.4153], ["C", 0.3333, 0.6667, 0.4153], ["C", 0.3333, 0.1667, 0.4153], ["C", 0.5, 0.5, 0.4153], ["C", 0.6667, 0.8333, 0.4153], ["C", 0.5, 1.0, 0.4153], ["C", 0.6667, 0.3333, 0.4153], ["C", 0.8333, 0.6667, 0.4153], ["C", 0.8333, 0.1667, 0.4153], ["Si", 1.0, 0.5, 0.3744], ["Si", 0.1667, 0.8333, 0.3744], ["Si", 0.0, 0.0, 0.3744], ["Si", 0.1667, 0.3333, 0.3744], ["Si", 0.3333, 0.6667, 0.3744], ["Si", 0.3333, 0.1667, 0.3744], ["Si", 0.5, 0.5, 0.3744], ["Si", 0.6667, 0.8333, 0.3744], ["Si", 0.5, 1.0, 0.3744], ["Si", 0.6667, 0.3333, 0.3744], ["Si", 0.8333, 0.6667, 0.3744], ["Si", 0.8333, 0.1667, 0.3744], ["C", 0.1667, 0.6667, 0.3608], ["C", 0.3333, 0.0, 0.3608], ["C", 0.1667, 0.1667, 0.3608], ["C", 0.3333, 0.5, 0.3608], ["C", 0.5, 0.8333, 0.3608], ["C", 0.5, 0.3333, 0.3608], ["C", 0.6667, 0.6667, 0.3608], ["C", 0.8333, 0.0, 0.3608], ["C", 0.6667, 0.1667, 0.3608], ["C", 0.8333, 0.5, 0.3608], ["C", 0.0, 0.8333, 0.3608], ["C", 0.0, 0.3333, 0.3608], ["H", 0.1667, 0.6667, 0.3377], ["H", 0.3333, 0.0, 0.3377], ["H", 0.1667, 0.1667, 0.3377], ["H", 0.3333, 0.5, 0.3377], ["H", 0.5, 0.8333, 0.3377], ["H", 0.5, 0.3333, 0.3377], ["H", 0.6667, 0.6667, 0.3377], ["H", 0.8333, 0.0, 0.3377], ["H", 0.6667, 0.1667, 0.3377], ["H", 0.8333, 0.5, 0.3377], ["H", 0.0, 0.8333, 0.3377], ["H", 0.0, 0.3333, 0.3377], ["Si", 0.0033, 0.4994, 0.9991], ["Si", 0.1661, 0.8336, 0.0], ["Si", 0.9963, 0.9964, 0.0009], ["Si", 0.1646, 0.3304, 0.999], ["Si", 0.3361, 0.6642, 0.001], ["Si", 0.3322, 0.1684, 0.997], ["Si", 0.5034, 0.4979, 0.9973], ["Si", 0.6638, 0.8316, 0.0013], ["Si", 0.4999, 0.0028, 0.0], ["Si", 0.6721, 0.3326, 0.0013], ["Si", 0.8316, 0.6627, 0.0011], ["Si", 0.8346, 0.1675, 0.9998], ["C", 0.1688, 0.6659, 0.0132], ["C", 0.3325, 0.0025, 0.0132], ["C", 0.1643, 0.1638, 0.0125], ["C", 0.3353, 0.4957, 0.0125], ["C", 0.4998, 0.8336, 0.0142], ["C", 0.5024, 0.3329, 0.0121], ["C", 0.6652, 0.6648, 0.0132], ["C", 0.8314, 0.9992, 0.0133], ["C", 0.6694, 0.1665, 0.0141], ["C", 0.8366, 0.5002, 0.0139], ["C", 0.9969, 0.8311, 0.0141], ["C", 0.0003, 0.3323, 0.0137], ["Si", 0.1671, 0.6664, 0.0541], ["Si", 0.3333, 0.0011, 0.0538], ["Si", 0.1665, 0.166, 0.0539], ["Si", 0.3338, 0.4988, 0.0538], ["Si", 0.4997, 0.8335, 0.0547], ["Si", 0.4999, 0.3331, 0.0537], ["Si", 0.6657, 0.6658, 0.0544], ["Si", 0.833, 0.0002, 0.0546], ["Si", 0.6672, 0.1668, 0.0546], ["Si", 0.8343, 0.5001, 0.0546], ["Si", 0.9997, 0.8332, 0.0547], ["Si", 0.0, 0.3332, 0.0542], ["C", 0.1667, 0.5, 0.0679], ["C", 0.3333, 0.8333, 0.0679], ["C", 0.1667, 1.0, 0.0679], ["C", 0.3333, 0.3333, 0.0679], ["C", 0.5, 0.6667, 0.0679], ["C", 0.5, 0.1667, 0.0679], ["C", 0.6667, 0.5, 0.0679], ["C", 0.8333, 0.8333, 0.0679], ["C", 0.6667, 1.0, 0.0679], ["C", 0.8333, 0.3333, 0.0679], ["C", 0.0, 0.6667, 0.0679], ["C", 0.0, 0.1667, 0.0679], ["Si", 0.1667, 0.5, 0.1088], ["Si", 0.3333, 0.8333, 0.1088], ["Si", 0.1667, 1.0, 0.1088], ["Si", 0.3333, 0.3333, 0.1088], ["Si", 0.5, 0.6667, 0.1088], ["Si", 0.5, 0.1667, 0.1088], ["Si", 0.6667, 0.5, 0.1088], ["Si", 0.8333, 0.8333, 0.1088], ["Si", 0.6667, 1.0, 0.1088], ["Si", 0.8333, 0.3333, 0.1088], ["Si", 0.0, 0.6667, 0.1088], ["Si", 0.0, 0.1667, 0.1088], ["C", 0.1667, 0.6667, 0.1224], ["C", 0.3333, 0.0, 0.1224], ["C", 0.1667, 0.1667, 0.1224], ["C", 0.3333, 0.5, 0.1224], ["C", 0.5, 0.8333, 0.1224], ["C", 0.5, 0.3333, 0.1224], ["C", 0.6667, 0.6667, 0.1224], ["C", 0.8333, 0.0, 0.1224], ["C", 0.6667, 0.1667, 0.1224], ["C", 0.8333, 0.5, 0.1224], ["C", 0.0, 0.8333, 0.1224], ["C", 0.0, 0.3333, 0.1224], ["Si", 0.1667, 0.6667, 0.1632], ["Si", 0.3333, 0.0, 0.1632], ["Si", 0.1667, 0.1667, 0.1632], ["Si", 0.3333, 0.5, 0.1632], ["Si", 0.5, 0.8333, 0.1632], ["Si", 0.5, 0.3333, 0.1632], ["Si", 0.6667, 0.6667, 0.1632], ["Si", 0.8333, 0.0, 0.1632], ["Si", 0.6667, 0.1667, 0.1632], ["Si", 0.8333, 0.5, 0.1632], ["Si", 0.0, 0.8333, 0.1632], ["Si", 0.0, 0.3333, 0.1632], ["C", 1.0, 0.5, 0.1766], ["C", 0.1667, 0.8333, 0.1766], ["C", 0.0, 0.0, 0.1766], ["C", 0.1667, 0.3333, 0.1766], ["C", 0.3333, 0.6667, 0.1766], ["C", 0.3333, 0.1667, 0.1766], ["C", 0.5, 0.5, 0.1766], ["C", 0.6667, 0.8333, 0.1766], ["C", 0.5, 1.0, 0.1766], ["C", 0.6667, 0.3333, 0.1766], ["C", 0.8333, 0.6667, 0.1766], ["C", 0.8333, 0.1667, 0.1766], ["Si", 1.0, 0.5, 0.2175], ["Si", 0.1667, 0.8333, 0.2175], ["Si", 0.0, 0.0, 0.2175], ["Si", 0.1667, 0.3333, 0.2175], ["Si", 0.3333, 0.6667, 0.2175], ["Si", 0.3333, 0.1667, 0.2175], ["Si", 0.5, 0.5, 0.2175], ["Si", 0.6667, 0.8333, 0.2175], ["Si", 0.5, 1.0, 0.2175], ["Si", 0.6667, 0.3333, 0.2175], ["Si", 0.8333, 0.6667, 0.2175], ["Si", 0.8333, 0.1667, 0.2175], ["C", 0.1667, 0.6667, 0.2312], ["C", 0.3333, 0.0, 0.2312], ["C", 0.1667, 0.1667, 0.2312], ["C", 0.3333, 0.5, 0.2312], ["C", 0.5, 0.8333, 0.2312], ["C", 0.5, 0.3333, 0.2312], ["C", 0.6667, 0.6667, 0.2312], ["C", 0.8333, 0.0, 0.2312], ["C", 0.6667, 0.1667, 0.2312], ["C", 0.8333, 0.5, 0.2312], ["C", 0.0, 0.8333, 0.2312], ["C", 0.0, 0.3333, 0.2312], ["H", 0.1667, 0.6667, 0.2543], ["H", 0.3333, 0.0, 0.2543], ["H", 0.1667, 0.1667, 0.2543], ["H", 0.3333, 0.5, 0.2543], ["H", 0.5, 0.8333, 0.2543], ["H", 0.5, 0.3333, 0.2543], ["H", 0.6667, 0.6667, 0.2543], ["H", 0.8333, 0.0, 0.2543], ["H", 0.6667, 0.1667, 0.2543], ["H", 0.8333, 0.5, 0.2543], ["H", 0.0, 0.8333, 0.2543], ["H", 0.0, 0.3333, 0.2543], ["Al", 0.1665, 0.514, 0.6418], ["O", 0.009, 0.334, 0.909], ["Al", 0.504, 0.6707, 0.9457], ["O", 0.1393, 0.5292, 0.766], ["Al", 0.0033, 0.6852, 0.6455], ["N", 0.1948, 0.1994, 0.7589], ["O", 0.2307, 0.5612, 0.6773], ["Al", 0.536, 0.5599, 0.7254], ["O", 0.694, 0.3371, 0.9652], ["O", 0.122, 0.5881, 0.8269], ["O", 0.9928, 0.0074, 0.6269], ["O", 0.6569, 0.0469, 0.7407], ["Y", 0.3313, 0.8403, 0.9409], ["Al", 0.6632, 0.1635, 0.9474], ["Y", 0.4756, 0.0076, 0.7725], ["Al", 0.1384, 0.3005, 0.8904], ["Al", 0.2259, 0.4902, 0.8293], ["O", 0.7807, 0.5495, 0.9109], ["Al", 0.3839, 0.0998, 0.8386], ["O", 0.7996, 0.9558, 0.9095], ["O", 0.1935, 0.2749, 0.6921], ["O", 0.835, 0.6391, 0.8076], ["Y", 0.0259, 0.8765, 0.8184], ["N", 0.8435, 0.6893, 0.6314], ["O", 0.6646, 0.8303, 0.9642], ["Y", 0.4889, 0.6982, 0.656], ["O", 0.168, 0.8406, 0.6285], ["Y", 0.7089, 0.7071, 0.7787], ["O", 0.3275, 0.1939, 0.9626], ["N", 0.4947, 0.9953, 0.6308], ["O", 0.8311, 0.6564, 0.9648], ["Y", 0.6712, 0.0494, 0.6659], ["Al", 0.284, 0.4601, 0.7001], ["Y", 0.8497, 0.8237, 0.7142], ["Al", 0.5633, 0.8673, 0.7255], ["O", 0.506, 0.5215, 0.6285], ["N", 0.151, 0.8307, 0.9641], ["N", 0.8351, 0.1636, 0.9605], ["Al", 0.0069, 0.0896, 0.7724], ["O", 0.6404, 0.098, 0.9096], ["Al", 0.4945, 0.1359, 0.9002], ["N", 0.0072, 0.5226, 0.6293], ["O", 0.5695, 0.9057, 0.8584], ["Al", 0.0089, 0.3397, 0.9471], ["O", 0.3814, 0.811, 0.7399], ["O", 0.2664, 0.4192, 0.7981], ["N", 0.7976, 0.3787, 0.7378], ["O", 0.7828, 0.481, 0.8585], ["O", 0.9905, 0.0691, 0.8116], ["O", 0.5812, 0.4748, 0.7564], ["Y", 0.2989, 0.7683, 0.8732], ["Al", 0.8263, 0.2187, 0.7324], ["O", 0.3528, 0.9558, 0.9008], ["Al", 0.2415, 0.7623, 0.8103], ["O", 0.2509, 0.1502, 0.8306], ["O", 0.3255, 0.01, 0.6795], ["N", 0.8401, 0.1974, 0.6322], ["Al", 0.5146, 0.7631, 0.8315], ["Al", 0.9278, 0.6852, 0.8907], ["N", 0.1402, 0.8047, 0.7857], ["O", 0.4759, 0.1473, 0.8059], ["N", 0.8249, 0.9315, 0.676], ["O", 0.9852, 0.8417, 0.9143], ["Al", 0.3308, 0.6534, 0.7626], ["Al", 0.6827, 0.4771, 0.9433], ["Y", 0.0055, 0.1661, 0.6639], ["O", 0.1507, 0.3272, 0.9638], ["Y", 0.9502, 0.5433, 0.777], ["Al", 0.6085, 0.3394, 0.7363], ["O", 0.6486, 0.719, 0.8224], ["Al", 0.8181, 0.9882, 0.948], ["N", 0.3692, 0.6167, 0.8531], ["Al", 0.8357, 0.3631, 0.6431], ["Al", 0.0646, 0.8427, 0.755], ["O", 0.5007, 0.8554, 0.6891], ["Al", 0.6231, 0.9237, 0.8952], ["Al", 0.1731, 0.3699, 0.7618], ["O", 0.0625, 0.1078, 0.8779], ["O", 0.0031, 0.4839, 0.964], ["Y", 0.6088, 0.4488, 0.6643], ["N", 0.4141, 0.7739, 0.7973], ["N", 0.5091, 0.0143, 0.9639], ["O", 0.3328, 0.1598, 0.6278], ["O", 0.6735, 0.839, 0.6261], ["N", 0.1004, 0.3381, 0.8521], ["N", 0.4848, 0.7383, 0.9101], ["N", 0.3184, 0.3956, 0.9058], ["Al", 0.8368, 0.8539, 0.6423], ["O", 0.5136, 0.3242, 0.7037], ["O", 0.5842, 0.5421, 0.8694], ["Al", 0.8682, 0.5378, 0.7078], ["O", 0.9632, 0.9681, 0.9642], ["O", 0.7312, 0.5937, 0.7028], ["O", 0.3193, 0.6587, 0.625], ["O", 0.0707, 0.6451, 0.8876], ["O", 0.0236, 0.6821, 0.6831], ["O", 0.4574, 0.1796, 0.7506], ["Al", 0.34, 0.0107, 0.6425], ["Al", 0.6286, 0.4137, 0.8837], ["N", 0.5221, 0.5087, 0.9586], ["N", 0.3362, 0.5088, 0.738], ["Y", 0.25, 0.8063, 0.7003], ["O", 0.8008, 0.4189, 0.6758], ["O", 0.8592, 0.1962, 0.6956], ["N", 0.8968, 0.7904, 0.8615], ["O", 0.277, 0.8999, 0.8385], ["O", 0.1604, 0.3541, 0.6286], ["O", 0.6761, 0.3489, 0.6267], ["Y", 0.9616, 0.4335, 0.8679], ["Al", 0.3907, 0.3322, 0.9355], ["O", 0.1642, 0.9262, 0.7246], ["Al", 0.1015, 0.1763, 0.84], ["Al", 0.9326, 0.9323, 0.8887], ["Al", 0.7396, 0.6339, 0.8432], ["O", 0.9632, 0.2269, 0.7581], ["O", 0.9495, 0.667, 0.7391], ["Y", 0.2902, 0.1566, 0.7157], ["Y", 0.3803, 0.2827, 0.7872], ["Al", 0.991, 0.8192, 0.951], ["N", 0.6349, 0.7534, 0.7357], ["Al", 0.4378, 0.5641, 0.8848], ["N", 0.5428, 0.3096, 0.9185], ["N", 0.9283, 0.8953, 0.7642], ["O", 0.5077, 0.2098, 0.8655], ["O", 0.3582, 0.6696, 0.9655], ["O", 0.4702, 0.5406, 0.6876]]}, "structure_after_r2scan": {"lattice_angstrom": [[9.228, 5.328, 0.0], [-9.228, 5.328, 0.0], [0.0, 0.0, 46.296]], "sites_fractional": [["Si", 0.9998, 0.5043, 0.5908], ["Si", 0.1676, 0.8371, 0.5913], ["Si", 0.001, 0.0043, 0.5913], ["Si", 0.1658, 0.3368, 0.5922], ["Si", 0.3322, 0.6684, 0.5895], ["Si", 0.3341, 0.1685, 0.5928], ["Si", 0.5012, 0.5041, 0.5928], ["Si", 0.6673, 0.8362, 0.5904], ["Si", 0.5023, 0.0015, 0.5944], ["Si", 0.6647, 0.3345, 0.5911], ["Si", 0.833, 0.6696, 0.5934], ["Si", 0.8337, 0.1724, 0.5945], ["C", 0.1662, 0.6705, 0.5777], ["C", 0.3345, 0.0019, 0.5788], ["C", 0.168, 0.1709, 0.5793], ["C", 0.3336, 0.5011, 0.5783], ["C", 0.5003, 0.8351, 0.5784], ["C", 0.4988, 0.3361, 0.579], ["C", 0.6677, 0.6689, 0.5785], ["C", 0.8339, 0.0051, 0.5787], ["C", 0.6667, 0.1681, 0.5789], ["C", 0.8326, 0.5033, 0.5784], ["C", 0.0004, 0.8359, 0.5786], ["C", 0.0001, 0.3365, 0.5786], ["Si", 0.1663, 0.6673, 0.5371], ["Si", 0.3338, 0.0003, 0.5379], ["Si", 0.167, 0.1675, 0.5379], ["Si", 0.3335, 0.4996, 0.5375], ["Si", 0.5002, 0.834, 0.5375], ["Si", 0.4995, 0.3336, 0.5379], ["Si", 0.6671, 0.6666, 0.5377], ["Si", 0.8333, 0.0015, 0.5378], ["Si", 0.6667, 0.1664, 0.5382], ["Si", 0.8332, 0.5008, 0.5376], ["Si", 0.9999, 0.8335, 0.5377], ["Si", 0.9994, 0.3334, 0.5378], ["C", 0.1667, 0.5, 0.5241], ["C", 0.3333, 0.8333, 0.5241], ["C", 0.1667, 1.0, 0.5241], ["C", 0.3333, 0.3333, 0.5241], ["C", 0.5, 0.6667, 0.5241], ["C", 0.5, 0.1667, 0.5241], ["C", 0.6667, 0.5, 0.5241], ["C", 0.8333, 0.8333, 0.5241], ["C", 0.6667, 1.0, 0.5241], ["C", 0.8333, 0.3333, 0.5241], ["C", 0.0, 0.6667, 0.5241], ["C", 0.0, 0.1667, 0.5241], ["Si", 0.1667, 0.5, 0.4832], ["Si", 0.3333, 0.8333, 0.4832], ["Si", 0.1667, 1.0, 0.4832], ["Si", 0.3333, 0.3333, 0.4832], ["Si", 0.5, 0.6667, 0.4832], ["Si", 0.5, 0.1667, 0.4832], ["Si", 0.6667, 0.5, 0.4832], ["Si", 0.8333, 0.8333, 0.4832], ["Si", 0.6667, 1.0, 0.4832], ["Si", 0.8333, 0.3333, 0.4832], ["Si", 0.0, 0.6667, 0.4832], ["Si", 0.0, 0.1667, 0.4832], ["C", 0.1667, 0.6667, 0.4695], ["C", 0.3333, 0.0, 0.4695], ["C", 0.1667, 0.1667, 0.4695], ["C", 0.3333, 0.5, 0.4695], ["C", 0.5, 0.8333, 0.4695], ["C", 0.5, 0.3333, 0.4695], ["C", 0.6667, 0.6667, 0.4695], ["C", 0.8333, 0.0, 0.4695], ["C", 0.6667, 0.1667, 0.4695], ["C", 0.8333, 0.5, 0.4695], ["C", 0.0, 0.8333, 0.4695], ["C", 0.0, 0.3333, 0.4695], ["Si", 0.1667, 0.6667, 0.4288], ["Si", 0.3333, 0.0, 0.4288], ["Si", 0.1667, 0.1667, 0.4288], ["Si", 0.3333, 0.5, 0.4288], ["Si", 0.5, 0.8333, 0.4288], ["Si", 0.5, 0.3333, 0.4288], ["Si", 0.6667, 0.6667, 0.4288], ["Si", 0.8333, 0.0, 0.4288], ["Si", 0.6667, 0.1667, 0.4288], ["Si", 0.8333, 0.5, 0.4288], ["Si", 0.0, 0.8333, 0.4288], ["Si", 0.0, 0.3333, 0.4288], ["C", 1.0, 0.5, 0.4153], ["C", 0.1667, 0.8333, 0.4153], ["C", 0.0, 0.0, 0.4153], ["C", 0.1667, 0.3333, 0.4153], ["C", 0.3333, 0.6667, 0.4153], ["C", 0.3333, 0.1667, 0.4153], ["C", 0.5, 0.5, 0.4153], ["C", 0.6667, 0.8333, 0.4153], ["C", 0.5, 1.0, 0.4153], ["C", 0.6667, 0.3333, 0.4153], ["C", 0.8333, 0.6667, 0.4153], ["C", 0.8333, 0.1667, 0.4153], ["Si", 1.0, 0.5, 0.3744], ["Si", 0.1667, 0.8333, 0.3744], ["Si", 0.0, 0.0, 0.3744], ["Si", 0.1667, 0.3333, 0.3744], ["Si", 0.3333, 0.6667, 0.3744], ["Si", 0.3333, 0.1667, 0.3744], ["Si", 0.5, 0.5, 0.3744], ["Si", 0.6667, 0.8333, 0.3744], ["Si", 0.5, 1.0, 0.3744], ["Si", 0.6667, 0.3333, 0.3744], ["Si", 0.8333, 0.6667, 0.3744], ["Si", 0.8333, 0.1667, 0.3744], ["C", 0.1667, 0.6667, 0.3608], ["C", 0.3333, 0.0, 0.3608], ["C", 0.1667, 0.1667, 0.3608], ["C", 0.3333, 0.5, 0.3608], ["C", 0.5, 0.8333, 0.3608], ["C", 0.5, 0.3333, 0.3608], ["C", 0.6667, 0.6667, 0.3608], ["C", 0.8333, 0.0, 0.3608], ["C", 0.6667, 0.1667, 0.3608], ["C", 0.8333, 0.5, 0.3608], ["C", 0.0, 0.8333, 0.3608], ["C", 0.0, 0.3333, 0.3608], ["H", 0.1667, 0.6667, 0.3377], ["H", 0.3333, 0.0, 0.3377], ["H", 0.1667, 0.1667, 0.3377], ["H", 0.3333, 0.5, 0.3377], ["H", 0.5, 0.8333, 0.3377], ["H", 0.5, 0.3333, 0.3377], ["H", 0.6667, 0.6667, 0.3377], ["H", 0.8333, 0.0, 0.3377], ["H", 0.6667, 0.1667, 0.3377], ["H", 0.8333, 0.5, 0.3377], ["H", 0.0, 0.8333, 0.3377], ["H", 0.0, 0.3333, 0.3377], ["Si", 0.0023, 0.4968, 0.9988], ["Si", 0.1655, 0.8316, 0.0001], ["Si", 0.9958, 0.9945, 0.0007], ["Si", 0.1634, 0.328, 0.9991], ["Si", 0.3357, 0.6617, 0.0009], ["Si", 0.3313, 0.1655, 0.9975], ["Si", 0.5024, 0.4944, 0.9973], ["Si", 0.6629, 0.829, 0.0011], ["Si", 0.4986, 0.0005, 0.9999], ["Si", 0.6708, 0.3303, 0.0015], ["Si", 0.8309, 0.6604, 0.0012], ["Si", 0.8327, 0.1649, 0.9995], ["C", 0.1683, 0.6636, 0.013], ["C", 0.3317, 0.0002, 0.0134], ["C", 0.1636, 0.1618, 0.0126], ["C", 0.3344, 0.4934, 0.0124], ["C", 0.4993, 0.8315, 0.0141], ["C", 0.5014, 0.3303, 0.0124], ["C", 0.6644, 0.6626, 0.0131], ["C", 0.8307, 0.9971, 0.0131], ["C", 0.6682, 0.1644, 0.0141], ["C", 0.8359, 0.4982, 0.0139], ["C", 0.9963, 0.8294, 0.014], ["C", 0.9989, 0.33, 0.0136], ["Si", 0.1671, 0.6659, 0.054], ["Si", 0.3331, 0.0006, 0.0539], ["Si", 0.1661, 0.1654, 0.0538], ["Si", 0.3337, 0.4983, 0.0538], ["Si", 0.4997, 0.8332, 0.0545], ["Si", 0.4997, 0.3327, 0.0537], ["Si", 0.6655, 0.6654, 0.0543], ["Si", 0.8328, 0.9999, 0.0544], ["Si", 0.6671, 0.1664, 0.0546], ["Si", 0.8343, 0.4998, 0.0545], ["Si", 0.9995, 0.8329, 0.0546], ["Si", 0.9995, 0.3327, 0.0542], ["C", 0.1667, 0.5, 0.0679], ["C", 0.3333, 0.8333, 0.0679], ["C", 0.1667, 1.0, 0.0679], ["C", 0.3333, 0.3333, 0.0679], ["C", 0.5, 0.6667, 0.0679], ["C", 0.5, 0.1667, 0.0679], ["C", 0.6667, 0.5, 0.0679], ["C", 0.8333, 0.8333, 0.0679], ["C", 0.6667, 1.0, 0.0679], ["C", 0.8333, 0.3333, 0.0679], ["C", 0.0, 0.6667, 0.0679], ["C", 0.0, 0.1667, 0.0679], ["Si", 0.1667, 0.5, 0.1088], ["Si", 0.3333, 0.8333, 0.1088], ["Si", 0.1667, 1.0, 0.1088], ["Si", 0.3333, 0.3333, 0.1088], ["Si", 0.5, 0.6667, 0.1088], ["Si", 0.5, 0.1667, 0.1088], ["Si", 0.6667, 0.5, 0.1088], ["Si", 0.8333, 0.8333, 0.1088], ["Si", 0.6667, 1.0, 0.1088], ["Si", 0.8333, 0.3333, 0.1088], ["Si", 0.0, 0.6667, 0.1088], ["Si", 0.0, 0.1667, 0.1088], ["C", 0.1667, 0.6667, 0.1224], ["C", 0.3333, 0.0, 0.1224], ["C", 0.1667, 0.1667, 0.1224], ["C", 0.3333, 0.5, 0.1224], ["C", 0.5, 0.8333, 0.1224], ["C", 0.5, 0.3333, 0.1224], ["C", 0.6667, 0.6667, 0.1224], ["C", 0.8333, 0.0, 0.1224], ["C", 0.6667, 0.1667, 0.1224], ["C", 0.8333, 0.5, 0.1224], ["C", 0.0, 0.8333, 0.1224], ["C", 0.0, 0.3333, 0.1224], ["Si", 0.1667, 0.6667, 0.1632], ["Si", 0.3333, 0.0, 0.1632], ["Si", 0.1667, 0.1667, 0.1632], ["Si", 0.3333, 0.5, 0.1632], ["Si", 0.5, 0.8333, 0.1632], ["Si", 0.5, 0.3333, 0.1632], ["Si", 0.6667, 0.6667, 0.1632], ["Si", 0.8333, 0.0, 0.1632], ["Si", 0.6667, 0.1667, 0.1632], ["Si", 0.8333, 0.5, 0.1632], ["Si", 0.0, 0.8333, 0.1632], ["Si", 0.0, 0.3333, 0.1632], ["C", 1.0, 0.5, 0.1766], ["C", 0.1667, 0.8333, 0.1766], ["C", 0.0, 0.0, 0.1766], ["C", 0.1667, 0.3333, 0.1766], ["C", 0.3333, 0.6667, 0.1766], ["C", 0.3333, 0.1667, 0.1766], ["C", 0.5, 0.5, 0.1766], ["C", 0.6667, 0.8333, 0.1766], ["C", 0.5, 1.0, 0.1766], ["C", 0.6667, 0.3333, 0.1766], ["C", 0.8333, 0.6667, 0.1766], ["C", 0.8333, 0.1667, 0.1766], ["Si", 1.0, 0.5, 0.2175], ["Si", 0.1667, 0.8333, 0.2175], ["Si", 0.0, 0.0, 0.2175], ["Si", 0.1667, 0.3333, 0.2175], ["Si", 0.3333, 0.6667, 0.2175], ["Si", 0.3333, 0.1667, 0.2175], ["Si", 0.5, 0.5, 0.2175], ["Si", 0.6667, 0.8333, 0.2175], ["Si", 0.5, 1.0, 0.2175], ["Si", 0.6667, 0.3333, 0.2175], ["Si", 0.8333, 0.6667, 0.2175], ["Si", 0.8333, 0.1667, 0.2175], ["C", 0.1667, 0.6667, 0.2312], ["C", 0.3333, 0.0, 0.2312], ["C", 0.1667, 0.1667, 0.2312], ["C", 0.3333, 0.5, 0.2312], ["C", 0.5, 0.8333, 0.2312], ["C", 0.5, 0.3333, 0.2312], ["C", 0.6667, 0.6667, 0.2312], ["C", 0.8333, 0.0, 0.2312], ["C", 0.6667, 0.1667, 0.2312], ["C", 0.8333, 0.5, 0.2312], ["C", 0.0, 0.8333, 0.2312], ["C", 0.0, 0.3333, 0.2312], ["H", 0.1667, 0.6667, 0.2543], ["H", 0.3333, 0.0, 0.2543], ["H", 0.1667, 0.1667, 0.2543], ["H", 0.3333, 0.5, 0.2543], ["H", 0.5, 0.8333, 0.2543], ["H", 0.5, 0.3333, 0.2543], ["H", 0.6667, 0.6667, 0.2543], ["H", 0.8333, 0.0, 0.2543], ["H", 0.6667, 0.1667, 0.2543], ["H", 0.8333, 0.5, 0.2543], ["H", 0.0, 0.8333, 0.2543], ["H", 0.0, 0.3333, 0.2543], ["Al", 0.1632, 0.5063, 0.642], ["O", 0.0091, 0.3227, 0.9089], ["Al", 0.5033, 0.6642, 0.9455], ["O", 0.1389, 0.51, 0.7655], ["Al", 0.0024, 0.6787, 0.6455], ["N", 0.1928, 0.1792, 0.7595], ["O", 0.2265, 0.5467, 0.6775], ["Al", 0.5333, 0.5301, 0.7246], ["O", 0.6922, 0.3338, 0.9656], ["O", 0.1172, 0.5659, 0.8261], ["O", 0.9911, 0.0011, 0.6268], ["O", 0.6562, 0.0278, 0.7398], ["Y", 0.3282, 0.8352, 0.9413], ["Al", 0.6577, 0.16, 0.9467], ["Y", 0.4736, 0.9868, 0.772], ["Al", 0.1371, 0.2849, 0.8906], ["Al", 0.2244, 0.4712, 0.8293], ["O", 0.7763, 0.5388, 0.9112], ["Al", 0.3802, 0.0772, 0.8385], ["O", 0.7989, 0.9446, 0.9094], ["O", 0.1948, 0.2614, 0.6918], ["O", 0.8324, 0.6198, 0.808], ["Y", 0.0253, 0.8604, 0.8183], ["N", 0.8429, 0.6835, 0.6314], ["O", 0.6629, 0.8263, 0.9641], ["Y", 0.4859, 0.6871, 0.6554], ["O", 0.1671, 0.8358, 0.6286], ["Y", 0.706, 0.6872, 0.7786], ["O", 0.3268, 0.1883, 0.963], ["N", 0.495, 0.9916, 0.631], ["O", 0.8301, 0.6528, 0.9649], ["Y", 0.6721, 0.0391, 0.6656], ["Al", 0.2839, 0.4468, 0.6998], ["Y", 0.8471, 0.8083, 0.7143], ["Al", 0.5615, 0.8469, 0.7248], ["O", 0.5059, 0.5152, 0.6282], ["N", 0.151, 0.8288, 0.9642], ["N", 0.8311, 0.1591, 0.9603], ["Al", 0.0042, 0.0712, 0.7728], ["O", 0.6359, 0.0824, 0.9095], ["Al", 0.4912, 0.121, 0.8994], ["N", 0.0036, 0.5151, 0.6293], ["O", 0.5712, 0.8919, 0.8579], ["Al", 0.0068, 0.3333, 0.947], ["O", 0.3796, 0.7908, 0.7391], ["O", 0.2639, 0.3978, 0.7984], ["N", 0.7955, 0.3612, 0.7377], ["O", 0.7832, 0.4648, 0.8594], ["O", 0.9855, 0.0516, 0.8119], ["O", 0.5827, 0.4575, 0.759], ["Y", 0.2983, 0.7519, 0.8738], ["Al", 0.8251, 0.2018, 0.7322], ["O", 0.348, 0.9424, 0.9003], ["Al", 0.2392, 0.7417, 0.8102], ["O", 0.2436, 0.1235, 0.8305], ["O", 0.3282, 0.0047, 0.6799], ["N", 0.8389, 0.19, 0.632], ["Al", 0.5132, 0.7475, 0.8313], ["Al", 0.926, 0.6697, 0.8908], ["N", 0.1368, 0.7839, 0.7856], ["O", 0.4705, 0.1234, 0.8056], ["N", 0.8281, 0.9239, 0.6766], ["O", 0.9834, 0.8276, 0.9143], ["Al", 0.3309, 0.6338, 0.7618], ["Al", 0.6833, 0.474, 0.9439], ["Y", 0.007, 0.1599, 0.6638], ["O", 0.1478, 0.3222, 0.9641], ["Y", 0.9513, 0.5266, 0.7772], ["Al", 0.6079, 0.3247, 0.7384], ["O", 0.6477, 0.7034, 0.8224], ["Al", 0.8161, 0.9837, 0.9476], ["N", 0.3673, 0.6012, 0.8528], ["Al", 0.832, 0.3538, 0.6431], ["Al", 0.0623, 0.8242, 0.755], ["O", 0.5014, 0.844, 0.6886], ["Al", 0.6228, 0.911, 0.8946], ["Al", 0.1727, 0.351, 0.7619], ["O", 0.0615, 0.0922, 0.8783], ["O", 0.0021, 0.4793, 0.9638], ["Y", 0.6044, 0.439, 0.6643], ["N", 0.4118, 0.7541, 0.7967], ["N", 0.5056, 0.0104, 0.9638], ["O", 0.3339, 0.1557, 0.628], ["O", 0.6742, 0.8359, 0.6266], ["N", 0.1001, 0.3207, 0.8523], ["N", 0.4861, 0.7251, 0.9093], ["N", 0.3184, 0.3817, 0.9055], ["Al", 0.8373, 0.8477, 0.6427], ["O", 0.5085, 0.337, 0.708], ["O", 0.5819, 0.5245, 0.8688], ["Al", 0.8655, 0.5213, 0.7077], ["O", 0.9616, 0.9641, 0.964], ["O", 0.7338, 0.5818, 0.7018], ["O", 0.3149, 0.6528, 0.6252], ["O", 0.0689, 0.6293, 0.8878], ["O", 0.0231, 0.6682, 0.6829], ["O", 0.4569, 0.1597, 0.75], ["Al", 0.3404, 0.0061, 0.6427], ["Al", 0.6286, 0.3991, 0.8839], ["N", 0.5219, 0.502, 0.9585], ["N", 0.3349, 0.4867, 0.7379], ["Y", 0.2505, 0.7967, 0.7001], ["O", 0.7909, 0.3997, 0.6762], ["O", 0.8615, 0.1879, 0.6952], ["N", 0.895, 0.775, 0.8616], ["O", 0.2747, 0.8781, 0.8384], ["O", 0.1596, 0.349, 0.6283], ["O", 0.6751, 0.3443, 0.6265], ["Y", 0.9625, 0.4189, 0.8673], ["Al", 0.3919, 0.3222, 0.9353], ["O", 0.1659, 0.9106, 0.7253], ["Al", 0.0989, 0.1578, 0.8403], ["Al", 0.9305, 0.917, 0.8887], ["Al", 0.7387, 0.6191, 0.8431], ["O", 0.9611, 0.2078, 0.7578], ["O", 0.9472, 0.6494, 0.7388], ["Y", 0.2867, 0.1429, 0.7169], ["Y", 0.3779, 0.2632, 0.788], ["Al", 0.9899, 0.8148, 0.9511], ["N", 0.6295, 0.7293, 0.7351], ["Al", 0.437, 0.5495, 0.8844], ["N", 0.5431, 0.2939, 0.9186], ["N", 0.9265, 0.8773, 0.7642], ["O", 0.5039, 0.193, 0.8649], ["O", 0.3588, 0.666, 0.9654], ["O", 0.4691, 0.5323, 0.6866]]}, "definitions": "The barrier for holes is the channel's valence edge less the insulator's, and that for electrons is the insulator's conduction edge less the channel's. By our own rule, the glass's valence edge passes over one filled level for every 20 anions, which in oxides usually puts it 0.2 to 0.7 eV under the highest, and with nitrogen can put it further. Its conduction edge passes over up to as many empty levels that are spread over fewer than ten atoms.", "run_times": ["r²SCAN and HSE06 on the channel's crystal (8 atoms): 8 s on 16 vCPUs (Intel Xeon).", "melt, quench and vibrations of the glass with PET-MAD, 6 runs (122 atoms): 3,334 to 5,099 s each on 4 vCPUs (AMD EPYC).", "r²SCAN relaxation of the glass in the DFT code, 6 runs (122 atoms): 118 to 398 s each on 16 vCPUs (AMD EPYC, Intel Xeon).", "levels of the glass in the DFT code, once with HSE06 and twice with dielectric-dependent PBE0, 6 runs (122 atoms): 185 to 794 s each on 16 vCPUs (AMD EPYC, Intel Xeon).", "melt and quench of the insulator on the channel with PET-MAD, 10 runs (294 atoms): 912 to 1,778 s each on 16 vCPUs (AMD EPYC, Intel Xeon).", "r²SCAN relaxation of the stack in the DFT code, 10 runs (390 atoms): 151 to 631 s each on 16 vCPUs (AMD EPYC, Intel Xeon)."]}